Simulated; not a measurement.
{"formula": "LiCo5Se8", "space_group": "F-43m", "property": "Bader charges", "method": {"name": "r²SCAN, with Bader's analysis of the density", "program": "our DFT code", "known_error": "In our tests on over 100 crystals, our DFT code's and VASP's mean charges of an element differed by 0.01 e in the median, and by about 0.3 e at most, in perchlorates, where our DFT code's match a calculation with all the electrons."}, "notes": ["Sites are numbered by element in the order of the structure's list, and are given only where an element's atoms differ by 0.05 e or more.", "A Bader charge is not an oxidation state: in a salt it's usually smaller, and in an alloy it also counts how the atoms share the space.", "Our own script averages the atoms' charges, and gives any maximum of the density on a bond between two like atoms of a non-metal or metalloid to those atoms.", "Electrons between the atoms, as in an electride, count as an atom's unless the density has a maximum there.", "The remaining notes are on the crystal's structure and ground state.", "Without a U, r²SCAN can turn an insulating sulfide or selenide with moments into a metal, as r²SCAN did GaV₄S₈ in our tests, though most such metals had no gap in HSE06 either.", "r²SCAN can give a metal moments that are too large, or that the real one lacks, and can choose the wrong order."], "caution": "The crystal's structure or ground state is in some doubt; see the notes after the results.", "values": {"mean_charges_e": {"Li": 0.86, "Co": 0.62, "Se": -0.49}, "charges_of_unlike_sites_e": {"Co1": 0.7, "Co2": 0.6}, "mean_basin_volumes_Å3": {"Li": 3.5, "Co": 11.2, "Se": 24.1}}, "structure": {"cell": {"a": 10.033}, "sites": [["Li", "4a", 0, 0, 0], ["Co", "4c", 0.25, 0.25, 0.25], ["Co", "16e", 0.6269, 0.6269, 0.6269], ["Se", "16e", 0.3862, 0.3862, 0.3862], ["Se", "16e", 0.8603, 0.8603, 0.8603]], "relaxed_in": "r²SCAN", "starting_structure": "a calculated one, made by putting other elements into a structure from the Materials Project or the Crystallography Open Database and relaxing it with the learned potential PET-OMat"}, "ground_state": {"method": "r²SCAN", "program": "our DFT code", "energy_above_hull_meV_per_atom": 18, "magnetic_order": "ferromagnetic"}, "notes_on_the_results": {"notes": ["The remaining notes are on the crystal's structure and ground state.", "The Co ions lie on a symmetry axis and, by a rough count from the net moment, may have their d level partly filled. Uniform strains that split it led to no clearly lower state, but no run started from a Jahn–Teller distortion that alternates from ion to ion. So r²SCAN could have missed a gap that needs such a distortion, or an order of the orbitals or charges."]}, "run_times": {"this_property": ["Our DFT code, r²SCAN single point with Bader charges (14 atoms, 8×8×8 k-mesh, spin-polarised): 57 s on 16 vCPUs (Intel Xeon)."]}}